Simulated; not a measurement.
{"formula": "K2MnS2", "space_group": "Ibam", "property": "electric field gradients and quadrupole couplings", "method": {"name": "r²SCAN+rVV10", "program": "dft", "known_error": "In our tests on 74 crystals, none a known magnet or with a U, 83 quadrupole couplings lay typically 10% from the measured ones, but small ones can be far off, and in four salts with nearly degenerate d orbitals Fe's Mössbauer splittings were mostly 1.6 to 3 times too large."}, "notes": ["The gradients are for atoms at rest. Vzz is the tensor's principal value of largest size. A coupling is the size of eQVzz/h, for the isotope's tabulated quadrupole moment Q (Stone, IAEA, INDC(NDS)-0833, 2021).", "The gradients are those of the magnetic state, whose order, uneven filling of the orbitals or slight distortion can give a site a gradient or an asymmetry that the structure's symmetry forbids. Where it makes a site's atoms differ, the largest is given. An NQR line leaves out the hyperfine field of that order, which would split it.", "The remaining notes are on the crystal's structure and ground state.", "Without a U, the gap in r²SCAN+rVV10 of a compound with moments on an open d shell can be several times too narrow.", "r²SCAN+rVV10 can choose the wrong magnetic order, or give one to a crystal that really has none."], "values": {"sites": {"K": {"Vzz_1e21_V_per_m2": -1.32, "asymmetry": 0.12, "isotope": "39K", "quadrupole_coupling_size_MHz": 1.92, "highest_NQR_line_MHz": 0.964}, "Mn": {"Vzz_1e21_V_per_m2": -1.8, "asymmetry": 0.33, "Vzz_axis": "along c", "isotope": "55Mn", "quadrupole_coupling_size_MHz": 14.4, "highest_NQR_line_MHz": 4.22}, "S": {"Vzz_1e21_V_per_m2": -2.81, "asymmetry": 0.28, "isotope": "33S", "quadrupole_coupling_size_MHz": 4.72, "highest_NQR_line_MHz": 2.39}}}, "structure": {"cell": {"a": 6.86, "b": 12.575, "c": 6.055}, "sites": [["K", "8j", 0.1564, 0.3527, 0], ["Mn", "4a", 0, 0, 0.25], ["S", "8j", 0.195, 0.1035, 0]], "relaxed_in": "r²SCAN+rVV10", "starting_structure": "a measured one from the Crystallography Open Database"}, "ground_state": {"method": "r²SCAN+rVV10", "program": "dft", "energy_above_hull_meV_per_atom": 0, "magnetic_order": "antiferromagnetic"}, "notes_on_the_results": {"notes": ["By Löwdin's projections, Mn's d orbitals hold 5.46 electrons, and dxy + dx²−y² − (dxz + dyz)/2 − dz² is −0.02, with z along the axis of Vzz. These counts move charge from anions to cations, so they compare only between sites with like neighbours, and to about 0.03 electron. A positive imbalance makes Vzz more positive, but uneven p orbitals, which aren't counted, often outweigh it."]}, "run_times": {"this_property": ["r²SCAN+rVV10 single point with electric field gradients (10 atoms, 147 k-points, spin-polarised): 20 s on 16 vCPUs (AMD EPYC).", "r²SCAN+rVV10 single point (10 atoms, 147 k-points, spin-polarised): 29 s on 16 vCPUs (AMD EPYC).", "Together these used 13 vCPU-minutes."]}}